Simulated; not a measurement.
{"material": "W(110) on YAlO₃(010) (orthorhombic perovskite structure)", "family": "metal films on oxides and halides", "design": {"metal": "W(110)", "substrate": "YAlO3(010)"}, "interface": "W(110) on YAlO₃(010) (orthorhombic perovskite structure)", "metal_structure": "bcc", "model": "A clean film on a clean face, at 0 K. It is strained to a common cell with at least six of its atoms to a layer, and never to a smaller one or a multiple of that, even where the two lattices match, so it usually meets the face at many different sites. The work of adhesion is the work to part them, or twice the metal's surface energy if that is less. The contact angle follows from it by the Young–Dupré equation.", "method": "r²SCAN+rVV10 with PAW, in the DFT code. The learned potential PET-MAD searched for the face's reconstruction and the film's placing, and DFT relaxed the lowest that it found, with the ceramic's lower half held and the film's outer layers rigid. There is no dipole correction. The film was laid on two reconstructions. The first is from a search of the face's smallest cell, and the second is the lowest that fits this cell from further searches, of larger cells too. The work is counted from the more stable interface, which is the first, to the lower of the two bare slabs and of the two free films. The structures, the distances and the work before the sides relax are that interface's. The ceramic's surface energy is that of the lowest reconstruction that PET-MAD found in short searches of the face's smallest cell and of larger ones, by r²SCAN+rVV10, with its own PAW datasets and a smooth cutoff centred on 540 eV. It was relaxed on the slab's top, and the underside's share was taken off, so that the value is for a slab with it on both faces. A longer search might lower it. Each material's crystal, the ceramic's surface energy and the metal's were calculated once beforehand, and aren't among this design's timed runs. The crystals are from the DFT code, and a surface energy whose method isn't given above is from the DFT code.", "check_against_measurements": {"summary": "The work of adhesion was compared with published wetting, mostly read at second hand (Harding 1970, Ogino 1973, Li 1992, Gladkikh 2015, and others). Nearly all is of liquid drops, whose works were divided by 0.78, the median ratio of the liquids' measured tensions to the calculated surface energies. On 46 pairs, changes were 0.73 J/m² off, against 0.84 for predicting none, but changes of substrate alone were no better than predicting none, and Fe, Co and Ni on silica came out about 1 J/m² too low. So the least change is supported only for a change of metal. A single contact angle, fitted to all pairs, does better, at 0.60. Pairs that reacted in the laboratory were left out, though some are allowed here, such as Ti on MgO. The angle was not scored, and the height and the barrier are unchecked. Three pairs that were found later, on Y₂O₃ and BaTiO₃, were missed by 0.4 to 0.6 J/m², and leave those figures nearly as they are. Only 16 of the listed crystals were compared, so the rest are unchecked, as are films of Sb, Bi and compounds.", "properties": {"work of adhesion": {"bar": "missed, with an error in a change of 0.73 J/m² where at most 0.45 was allowed, and 73% of signs right where 80% were needed", "least_change_taken_as_resolved": "0.8 J/m²"}}, "failed": {"a work of adhesion's change between two substrates": "an error in a change of 0.68 J/m², against a bar of 0.45 and 0.60 for predicting no change"}}, "warnings": ["This face is polar, so half of its outermost plane was moved to the slab's other side. A real one may be compensated otherwise."], "caution": "Some of these results are doubtful; see the notes after them.", "work_of_adhesion_J_per_m2": 1.5, "work_to_part_J_per_m2": 1.5, "work_to_part_before_sides_relax_J_per_m2": 3.88, "work_to_part_by_PET_MAD_J_per_m2": null, "given_back_as_sides_relax_J_per_m2": null, "contact_angle_degrees": 128, "metal_surface_energy_J_per_m2": 3.91, "ceramic_surface_energy_mean_of_both_faces_J_per_m2": 1.95, "first_layer_above_highest_ceramic_atom_angstrom": 1.81, "first_layer_to_nearest_ceramic_atom": {"W–Al": {"least_angstrom": 2.52, "mean_angstrom": 2.84, "film_atoms": 8, "film_atoms_near_the_least": 6, "near_means_within_angstrom": 0.35}, "W–O": {"least_angstrom": 2.03, "mean_angstrom": 2.64, "film_atoms": 8, "film_atoms_near_the_least": 5, "near_means_within_angstrom": 0.35}, "W–Y": {"least_angstrom": 3.91, "mean_angstrom": 4.05, "film_atoms": 8, "film_atoms_near_the_least": 8, "near_means_within_angstrom": 0.35}}, "in_the_top_angstrom_of_a_cell_of_the_bare_face": "2 O and 1 Al, for the reconstruction under the film", "area_angstrom2": 54.9, "film_principal_strains": [0.0321, -0.0592], "angle_as_laid_between_film_shortest_in_plane_bond_and_face_shortest_repeat_degrees": 14.4, "k_mesh": [5, 3, 1], "electron_barrier_with_HSE06_edges_eV": 3.6, "ceramic_HSE06_gap_on_its_mesh_eV": 7.37, "barrier_range_over_the_middle_atoms_eV": 0.24, "barrier_definition": "The bulk's HSE06 conduction edge, lined up on the electrostatic potential at the slab's middle atoms, less the slab's r²SCAN+rVV10 Fermi level. The range is the span of those atoms' line-ups. That span is between single sites of a thin, relaxed slab, and isn't the mean's error. In 173 test designs the innermost atoms alone moved the mean by at most about 0.25 eV.", "crystals": ["YAlO₃ is indexed in Pnma, with a = 5.310 Å, b = 7.362 Å, c = 5.168 Å, as DFT relaxed it. It started from the Materials Project's entry mp-3792, which PET-MAD relaxed first."], "structure_relaxed_by_PET_MAD": {"cell_angstrom": [[0.0, 5.31, 0.0], [-10.337, 0.0, 0.0], [0.0, 0.0, 34.623]], "elements": ["Al", "Al", "O", "O", "O", "O", "Y", "Y", "Y", "Y", "O", "O", "O", "O", "O", "O", "O", "O", "Al", "Al", "Al", "Al", "O", "O", "O", "O", "Y", "Y", "Y", "Y", "O", "O", "O", "O", "O", "O", "O", "O", "Al", "Al", "Al", "Al", "O", "O", "O", "O", "Y", "Y", "Y", "Y", "O", "O", "O", "O", "O", "O", "O", "O", "Al", "Al", "Al", "Al", "O", "O", "O", "O", "Y", "Y", "Y", "Y", "O", "O", "O", "O", "O", "O", "O", "O", "Al", "Al", "W", "W", "W", "W", "W", "W", "W", "W", "W", "W", "W", "W", "W", "W", "W", "W", "W", "W", "W", "W", "W", "W", "W", "W", "W", "W", "W", "W", "W", "W", "W", "W"], "positions_angstrom": [[-2.308, 2.301, 5.73], [-7.476, 2.301, 5.73], [-2.558, 0.68, 5.5], [-7.726, 0.68, 5.5], [-0.906, 3.211, 5.828], [-6.074, 3.211, 5.828], [-2.554, 5.021, 7.372], [-7.723, 5.021, 7.372], [-10.327, 2.385, 7.584], [-5.159, 2.385, 7.584], [-4.74, 0.174, 7.537], [-9.908, 0.174, 7.537], [-3.049, 2.796, 7.29], [-8.218, 2.796, 7.29], [-1.104, 3.738, 9.005], [-6.272, 3.738, 9.005], [-1.581, 1.106, 8.958], [-6.75, 1.106, 8.958], [-2.574, 2.661, 9.37], [-7.742, 2.661, 9.37], [-5.183, 5.302, 9.292], [-0.015, 5.302, 9.292], [-3.675, 4.165, 9.636], [-8.843, 4.165, 9.636], [-4.096, 1.573, 9.689], [-9.265, 1.573, 9.689], [-5.107, 2.936, 11.189], [-10.275, 2.936, 11.189], [-2.66, 0.27, 11.145], [-7.829, 0.27, 11.145], [-2.142, 2.537, 11.182], [-7.311, 2.537, 11.182], [-0.437, 5.204, 11.152], [-5.605, 5.204, 11.152], [-4.102, 1.557, 12.687], [-9.27, 1.557, 12.687], [-3.651, 4.212, 12.687], [-8.82, 4.212, 12.687], [-5.168, 0.0, 13.01], [0.0, 0.0, 13.01], [-2.584, 2.655, 13.01], [-7.753, 2.655, 13.01], [-1.512, 1.104, 13.353], [-6.682, 1.105, 13.343], [-1.068, 3.756, 13.35], [-6.239, 3.766, 13.35], [-2.511, 5.033, 14.855], [-7.689, 5.038, 14.854], [-0.069, 2.37, 14.868], [-5.24, 2.394, 14.855], [-4.705, 0.134, 14.864], [-9.897, 0.109, 14.871], [-3.03, 2.78, 14.892], [-8.199, 2.783, 14.885], [-1.072, 3.746, 16.368], [-6.221, 3.795, 16.379], [-1.522, 1.076, 16.375], [-6.673, 1.114, 16.298], [-2.573, 2.666, 16.753], [-7.72, 2.643, 16.745], [-5.192, 5.358, 16.684], [-10.346, 5.26, 16.699], [-3.676, 4.261, 17.11], [-8.845, 4.181, 17.117], [-4.138, 1.588, 17.114], [-9.274, 1.5, 17.095], [-5.134, 3.046, 18.567], [-10.243, 2.823, 18.622], [-2.644, 0.336, 18.571], [-7.924, 0.296, 18.684], [-2.121, 2.493, 18.558], [-7.218, 2.475, 18.499], [-0.519, 5.137, 18.58], [-5.721, 5.286, 18.601], [-4.842, 2.074, 20.541], [-9.272, 1.353, 20.147], [-3.797, 4.779, 20.243], [-9.1, 4.046, 20.166], [-5.323, 0.354, 20.304], [-10.404, -0.026, 20.321], [-8.95, 3.885, 22.204], [-8.949, 6.6, 22.246], [-11.585, 5.835, 22.492], [-14.033, 5.002, 22.33], [-16.759, 4.52, 22.459], [-11.562, 3.17, 22.451], [-14.096, 7.705, 22.358], [-16.706, 7.128, 22.332], [-7.654, 2.809, 24.6], [-7.672, 5.479, 24.603], [-10.205, 4.825, 24.613], [-12.82, 4.123, 24.646], [-15.395, 3.469, 24.611], [-10.22, 7.489, 24.601], [-12.854, 6.789, 24.664], [-15.402, 6.128, 24.608], [-8.948, 3.811, 26.887], [-8.948, 6.466, 26.887], [-11.533, 5.802, 26.887], [-14.117, 5.138, 26.887], [-16.701, 4.474, 26.887], [-11.533, 3.147, 26.887], [-14.117, 7.793, 26.887], [-16.701, 7.13, 26.887], [-7.656, 2.815, 29.123], [-7.656, 5.47, 29.123], [-10.24, 4.806, 29.123], [-12.825, 4.142, 29.123], [-15.409, 3.479, 29.123], [-10.24, 7.462, 29.123], [-12.825, 6.798, 29.123], [-15.409, 6.134, 29.123]]}, "structure_relaxed_by_DFT": {"cell_angstrom": [[0.0, 5.31, 0.0], [-10.337, 0.0, 0.0], [0.0, 0.0, 34.623]], "elements": ["Al", "Al", "O", "O", "O", "O", "Y", "Y", "Y", "Y", "O", "O", "O", "O", "O", "O", "O", "O", "Al", "Al", "Al", "Al", "O", "O", "O", "O", "Y", "Y", "Y", "Y", "O", "O", "O", "O", "O", "O", "O", "O", "Al", "Al", "Al", "Al", "O", "O", "O", "O", "Y", "Y", "Y", "Y", "O", "O", "O", "O", "O", "O", "O", "O", "Al", "Al", "Al", "Al", "O", "O", "O", "O", "Y", "Y", "Y", "Y", "O", "O", "O", "O", "O", "O", "O", "O", "Al", "Al", "W", "W", "W", "W", "W", "W", "W", "W", "W", "W", "W", "W", "W", "W", "W", "W", "W", "W", "W", "W", "W", "W", "W", "W", "W", "W", "W", "W", "W", "W", "W", "W"], "positions_angstrom": [[-2.308, 2.301, 5.73], [-7.476, 2.301, 5.73], [-2.558, 0.68, 5.5], [-7.726, 0.68, 5.5], [-0.906, 3.211, 5.828], [-6.074, 3.211, 5.828], [-2.554, 5.021, 7.372], [-7.723, 5.021, 7.372], [-10.327, 2.385, 7.584], [-5.159, 2.385, 7.584], [-4.74, 0.174, 7.537], [-9.908, 0.174, 7.537], [-3.049, 2.796, 7.29], [-8.218, 2.796, 7.29], [-1.104, 3.738, 9.005], [-6.272, 3.738, 9.005], [-1.581, 1.106, 8.958], [-6.75, 1.106, 8.958], [-2.574, 2.661, 9.37], [-7.742, 2.661, 9.37], [-5.183, 5.302, 9.292], [-0.015, 5.302, 9.292], [-3.675, 4.165, 9.636], [-8.843, 4.165, 9.636], [-4.096, 1.573, 9.689], [-9.265, 1.573, 9.689], [-5.107, 2.936, 11.189], [-10.275, 2.936, 11.189], [-2.66, 0.27, 11.145], [-7.829, 0.27, 11.145], [-2.142, 2.537, 11.182], [-7.311, 2.537, 11.182], [-0.437, 5.204, 11.152], [-5.605, 5.204, 11.152], [-4.102, 1.557, 12.687], [-9.27, 1.557, 12.687], [-3.651, 4.212, 12.687], [-8.82, 4.212, 12.687], [-5.168, 0.0, 13.01], [0.0, 0.0, 13.01], [-2.584, 2.655, 13.01], [-7.753, 2.655, 13.01], [-1.515, 1.1, 13.337], [-6.683, 1.1, 13.328], [-1.066, 3.753, 13.336], [-6.235, 3.762, 13.334], [-2.514, 5.034, 14.848], [-7.692, 5.038, 14.843], [-0.067, 2.371, 14.859], [-5.235, 2.393, 14.844], [-4.706, 0.132, 14.851], [-9.9, 0.106, 14.853], [-3.027, 2.778, 14.878], [-8.192, 2.778, 14.866], [-1.071, 3.754, 16.349], [-6.219, 3.797, 16.355], [-1.517, 1.088, 16.351], [-6.674, 1.112, 16.282], [-2.57, 2.673, 16.737], [-7.716, 2.652, 16.714], [-5.186, 5.359, 16.668], [-10.353, 5.272, 16.673], [-3.666, 4.272, 17.087], [-8.842, 4.194, 17.075], [-4.136, 1.597, 17.09], [-9.277, 1.517, 17.053], [-5.135, 3.04, 18.54], [-10.24, 2.835, 18.587], [-2.645, 0.353, 18.57], [-7.914, 0.31, 18.597], [-2.113, 2.506, 18.533], [-7.217, 2.481, 18.464], [-0.509, 5.163, 18.538], [-5.716, 5.29, 18.559], [-4.866, 2.02, 20.506], [-9.225, 1.373, 20.099], [-3.816, 4.724, 20.204], [-9.111, 4.073, 20.141], [-5.346, 0.298, 20.276], [-10.393, 0.038, 20.26], [-8.954, 3.894, 22.154], [-8.95, 6.604, 22.237], [-11.594, 5.808, 22.422], [-14.044, 4.959, 22.29], [-16.764, 4.533, 22.432], [-11.566, 3.14, 22.386], [-14.087, 7.659, 22.293], [-16.723, 7.168, 22.301], [-7.662, 2.81, 24.572], [-7.672, 5.469, 24.559], [-10.213, 4.818, 24.564], [-12.812, 4.102, 24.58], [-15.393, 3.454, 24.572], [-10.23, 7.484, 24.546], [-12.841, 6.774, 24.605], [-15.408, 6.13, 24.565], [-8.944, 3.804, 26.845], [-8.944, 6.459, 26.845], [-11.528, 5.795, 26.845], [-14.113, 5.131, 26.845], [-16.697, 4.467, 26.845], [-11.528, 3.14, 26.845], [-14.113, 7.786, 26.845], [-16.697, 7.123, 26.845], [-7.652, 2.808, 29.08], [-7.652, 5.463, 29.08], [-10.236, 4.799, 29.08], [-12.821, 4.136, 29.08], [-15.405, 3.472, 29.08], [-10.236, 7.454, 29.08], [-12.821, 6.791, 29.08], [-15.405, 6.127, 29.08]]}, "notes_on_the_results": {"warnings": ["The film lies on a reconstruction that, when bare, is 1.35 J/m² above the other. The work to part assumes that the face has time to rebuild as it's bared, and would be 2.86 J/m² if it hadn't. A film that is laid cold may stay on the lower reconstruction, where it takes 1.37 J/m² to part.", "The face's reconstructions come from short searches, so the film or the bare face may prefer yet another."], "why_null": "work_to_part_by_PET_MAD_J_per_m2 and given_back_as_sides_relax_J_per_m2 weren't calculated for the slabs that give the work to part."}, "run_times": ["search of a film's placings with PET-MAD (112 atoms): 78 s on 16 vCPUs (Intel Xeon).", "r²SCAN+rVV10 relaxation of a slab, 5 runs (32 to 112 atoms): 42 to 631 s each on 16 vCPUs (AMD EPYC, Intel Xeon).", "r²SCAN+rVV10 single point of a bare slab, 2 runs (80 atoms): 61 to 102 s each on 16 vCPUs (Intel Xeon).", "r²SCAN+rVV10 single point of a bare film in the DFT code, 2 runs (32 atoms): 22 to 34 s each on 16 vCPUs (AMD EPYC, Intel Xeon).", "r²SCAN+rVV10 single point of a joined cell, 2 runs (112 atoms): 101 to 150 s each on 16 vCPUs (Intel Xeon).", "r²SCAN+rVV10 single point of a crystal (20 atoms): 12 s on 16 vCPUs (Intel Xeon).", "HSE06 single point of a crystal (20 atoms): 40 s on 16 vCPUs (Intel Xeon).", "search of a film's placings with PET-MAD (112 atoms): 94 s on 16 vCPUs (Intel Xeon).", "r²SCAN+rVV10 relaxation of a joined cell (112 atoms): 296 s on 16 vCPUs (Intel Xeon).", "r²SCAN+rVV10 relaxation of a bare slab, 2 runs (80 atoms): 128 to 783 s each on 16 vCPUs (Intel Xeon).", "r²SCAN+rVV10 relaxation of a bare film in the DFT code, 2 runs (32 atoms): 94 to 349 s each on 16 vCPUs (Intel Xeon)."]}